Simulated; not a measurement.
{"formula": "CsGaAl2Cl8", "space_group": "R-3", "property": "Bader charges", "method": {"name": "r²SCAN+rVV10, with Bader's analysis of the density", "program": "our DFT code", "known_error": "In our tests on over 100 crystals, our DFT code's and VASP's mean charges of an element differed by 0.01 e in the median, and by about 0.3 e at most, in perchlorates, where our DFT code's match a calculation with all the electrons."}, "notes": ["A Bader charge is not an oxidation state: in a salt it's usually smaller, and in an alloy it also counts how the atoms share the space.", "Our own script averages the atoms' charges, and gives any maximum of the density on a bond between two like atoms of a non-metal or metalloid to those atoms.", "The remaining notes are on the crystal's structure and ground state.", "The gap of a halide in r²SCAN+rVV10 is typically 25 to 35% too narrow, by our tests."], "structure": {"cell": {"a": 6.564, "c": 27.837}, "sites": [["Cs", "3a", 0, 0, 0], ["Ga", "3b", 0, 0, 0.5], ["Al", "6c", 0, 0, 0.2534], ["Cl", "6c", 0, 0, 0.3305], ["Cl", "18f", 0.0053, 0.3799, 0.4384]], "relaxed_in": "r²SCAN+rVV10", "starting_structure": "a calculated one from the Alexandria database"}, "values": {"mean_charges_e": {"Cs": 0.89, "Ga": 0.8, "Al": 2.46, "Cl": -0.82}, "mean_basin_volumes_Å3": {"Cs": 37.1, "Ga": 24.4, "Al": 4.5, "Cl": 34.4}}, "ground_state": {"method": "r²SCAN+rVV10", "program": "our DFT code", "energy_above_hull_meV_per_atom": 22, "magnetic_order": "none"}, "run_times": {"this_property": ["Our DFT code, r²SCAN+rVV10 single point with Bader charges (12 atoms, 196 k-points): 11 s on 16 vCPUs (Intel Xeon)."]}}